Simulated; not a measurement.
{"formula": "Mg2B", "space_group": "R3m", "property": "surface energy and work function", "of": {"face": "(0 0 0 1)", "termination": "Mg, with Mg at 2.61 Å and 2 B at 4.26 Å beneath it as cut"}, "method": {"name": "r²SCAN on a slab", "program": "dft", "known_error": "In our r²SCAN tests, work functions were 0.2 eV too low on average and up to 0.7 (37 faces of 16 crystals), and five elements' mean surface energies within 21% of measurement; compounds' are untested."}, "notes": ["The surface stress is rough: in our test on one face of a metal, it went from 0.8 to 1.9 N/m with the mesh and the thickness.", "The cut breaks 35.1 Mg–Mg (3.15 to 3.16 Å) bonds per nm², for the two new faces together.", "The slab is bare and stoichiometric. A learned potential (PET-OMat) chose its cut and starting positions, from which r²SCAN relaxed it. A reconstruction may have been missed, and no other thickness was tried."], "values": {"surface_energy_J_per_m2": 0.69, "work_function_eV": 4.01, "tensile_surface_stress_averaged_over_directions_N_per_m": 1.4, "outer_atoms_move_out_from_slab_middle_A": {"Mg": 0.07}}, "structure": {"cell": {"a": 3.143, "c": 33.3}, "sites": [["Mg", "3a", 0, 0, 0], ["Mg", "3a", 0, 0, 0.0989], ["Mg", "3a", 0, 0, 0.2548], ["Mg", "3a", 0, 0, 0.5108], ["B", "3a", 0, 0, 0.3828], ["B", "3a", 0, 0, 0.7162]], "relaxed_in": "r²SCAN", "starting_structure": "a calculated one from the Alexandria database", "slab": {"atoms": 6, "thickness_A": 11.1, "surface_cell": {"a": 3.14, "b": 3.14, "gamma": 120.0}}}, "ground_state": {"method": "r²SCAN", "program": "dft", "energy_above_hull_meV_per_atom": 22, "magnetic_order": "none"}, "notes_on_the_results": {"notes": ["Another cut of this face gives 0.75 J/m², as the mean of its two sides.", "The remaining notes are on the crystal's structure and ground state.", "The crystal's relaxation began in space group Cm with 6 atoms in the primitive cell, and ended within 0.03 Å of the higher symmetry of space group R3m."]}, "run_times": {"this_property": ["The learned potential PET-OMat, first guess at the structure, which DFT may not use (6 atoms): 7 s on 4 vCPUs (Intel Xeon).", "The learned potential PET-OMat, screening and relaxations of candidate slabs, 3 runs (at most 112 atoms): from 49 s (1 face) to 2.3 min (12 faces) on 16 vCPUs (Intel Xeon), summing to 4.2 min.", "r²SCAN relaxation in a fixed cell, 6 runs (cell with vacuum): from 6 s (6 atoms, 144 k-points, 4 steps) to 49 s (30 atoms, 48 k-points, 5 steps) on 16 vCPUs (AMD EPYC), summing to 3.0 min.", "r²SCAN single point, 2 runs (6 atoms, 324 k-points, cell with vacuum): 18 s each on 4 vCPUs (AMD EPYC).", "r²SCAN single point, 7 runs: from 15 s (6 atoms, 1,944 k-points) to 64 s (30 atoms, 90 k-points, cell with vacuum) on 16 vCPUs (AMD EPYC), summing to 4.6 min.", "Together these used 3.2 vCPU-hours.", "These runs were for 6 cuts of its faces together."]}}